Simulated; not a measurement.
{"material": "Pt₃Sn(111) on Sr-ended SrHfO₃(010) (orthorhombic perovskite structure)", "family": "metal films on oxides and halides", "design": {"metal": "Pt3Sn(111)", "substrate": "SrHfO3(010):Sr"}, "interface": "Pt₃Sn(111) on Sr-ended SrHfO₃(010) (orthorhombic perovskite structure)", "metal_structure": "L1₂", "model": "A clean film on a clean face, at 0 K. It is strained to a common cell with at least six of its atoms to a layer, and never to a smaller one or a multiple of that, even where the two lattices match, so it usually meets the face at many different sites. The work of adhesion is the work to part them, or twice the metal's surface energy if that is less. The contact angle follows from it by the Young–Dupré equation.", "method": "r²SCAN+rVV10 with PAW at 450 eV, in the DFT code. The learned potential PET-MAD searched for the face's reconstruction and the film's placing, and DFT relaxed the lowest that it found, with the ceramic's lower half held and the film's outer layers rigid. There is no dipole correction. Each material's crystal and surface energy, and an insulator's band edges, were calculated once beforehand, and aren't among this design's timed runs.", "check_against_measurements": {"summary": "The work of adhesion was compared with published wetting, mostly read at second hand (Harding 1970, Ogino 1973, Li 1992, Gladkikh 2015, and others). Nearly all is of liquid drops, whose works were divided by 0.78, the median ratio of the liquids' measured tensions to the calculated surface energies. On 46 pairs, changes were 0.73 J/m² off, against 0.84 for predicting none, but changes of substrate alone were no better than predicting none, and Fe, Co and Ni on silica came out about 1 J/m² too low. So the least change is supported only for a change of metal. A single contact angle, fitted to all pairs, does better, at 0.60. Pairs that reacted in the laboratory were left out, though some are allowed here, such as Ti on MgO. The angle was not scored, and the height and the barrier are unchecked. Three pairs that were found later, on Y₂O₃ and BaTiO₃, were missed by 0.4 to 0.6 J/m², and leave those figures nearly as they are. Only 16 of the listed crystals were compared, so the rest are unchecked, as are films of Sb, Bi and compounds.", "properties": {"work of adhesion": {"bar": "missed, with an error in a change of 0.73 J/m² where at most 0.45 was allowed, and 73% of signs right where 80% were needed", "least_change_taken_as_resolved": "0.8 J/m²"}}, "failed": {"a work of adhesion's change between two substrates": "an error in a change of 0.68 J/m², against a bar of 0.45 and 0.60 for predicting no change"}}, "warnings": ["This face's ending names its highest atoms, or an ionic crystal's highest cation, which needn't make up its whole outer plane.", "The film is perfectly ordered, and none of its elements is let gather at a face. Its contact angle is only formal.", "To fit the cell, the film is strained by over 7% in one direction, far more than a thick film would hold. The work to part is that strained film's, while the metal's surface energy, which sets the contact angle and caps the work of adhesion, is the unstrained one."], "caution": "Some of these results are doubtful; see the notes after them.", "work_of_adhesion_J_per_m2": 1.14, "work_to_part_J_per_m2": 1.14, "work_to_part_before_sides_relax_J_per_m2": 1.68, "work_to_part_by_PET_MAD_J_per_m2": 0.99, "contact_angle_degrees": 109, "metal_surface_energy_J_per_m2": 1.71, "ceramic_surface_energy_mean_of_both_faces_J_per_m2": 1.52, "first_layer_above_highest_ceramic_atom_angstrom": 2.6, "first_layer_to_nearest_ceramic_atom": {"Pt–Sr": {"least_angstrom": 3.07, "mean_angstrom": 3.33}, "Pt–O": {"least_angstrom": 2.08, "mean_angstrom": 3.4}, "Pt–Hf": {"least_angstrom": 4.11, "mean_angstrom": 5.15}, "Sn–Sr": {"least_angstrom": 3.23, "mean_angstrom": 3.34}, "Sn–O": {"least_angstrom": 2.09, "mean_angstrom": 2.51}, "Sn–Hf": {"least_angstrom": 4.16, "mean_angstrom": 4.5}}, "in_the_top_angstrom_of_a_cell_of_the_bare_face": "2 O and 2 Sr", "area_angstrom2": 133.1, "film_principal_strains": [0.049, -0.089], "angle_as_laid_between_film_shortest_in_plane_bond_and_face_shortest_repeat_degrees": 0.0, "k_mesh": [5, 1, 1], "electron_barrier_with_HSE06_edges_eV": 2.84, "ceramic_HSE06_gap_on_its_mesh_eV": 5.88, "barrier_range_over_the_middle_atoms_eV": 0.93, "barrier_definition": "The bulk's HSE06 conduction edge, lined up on the electrostatic potential at the slab's middle atoms, less the slab's r²SCAN+rVV10 Fermi level. The range is the span of those atoms' line-ups. That span is between single sites of a thin, relaxed slab, and isn't the mean's error. In 173 test designs the innermost atoms alone moved the mean by at most about 0.25 eV.", "bulk_HSE06_and_r2SCAN_edges_seconds_on_16_CPUs": 79, "crystals": ["SrHfO₃ is indexed in Pnma, with a = 5.781 Å, b = 8.139 Å, c = 5.754 Å, as DFT relaxed it. It started from the Materials Project's entry mp-3378, which PET-MAD relaxed first.", "Pt₃Sn is indexed in Pm-3m, with a = 4.010 Å, as DFT relaxed it. It started from the Crystallography Open Database's entry 1523555, which PET-MAD relaxed first."], "structure_relaxed_by_PET_MAD": {"cell_angstrom": [[5.754, 0.0, 0.0], [0.0, 23.124, 0.0], [0.0, 0.0, 27.441]], "elements": ["Sr", "Sr", "Sr", "Sr", "Sr", "Sr", "Sr", "Sr", "O", "O", "O", "O", "O", "O", "O", "O", "O", "O", "O", "O", "O", "O", "O", "O", "Hf", "Hf", "Hf", "Hf", "Hf", "Hf", "Hf", "Hf", "O", "O", "O", "O", "O", "O", "O", "O", "Sr", "Sr", "Sr", "Sr", "Sr", "Sr", "Sr", "Sr", "O", "O", "O", "O", "O", "O", "O", "O", "O", "O", "O", "O", "O", "O", "O", "O", "Hf", "Hf", "Hf", "Hf", "Hf", "Hf", "Hf", "Hf", "O", "O", "O", "O", "O", "O", "O", "O", "Pt", "Pt", "Pt", "Pt", "Pt", "Pt", "Pt", "Pt", "Pt", "Pt", "Pt", "Pt", "Pt", "Pt", "Pt", "Sn", "Sn", "Sn", "Sn", "Sn", "Pt", "Pt", "Pt", "Pt", "Pt", "Pt", "Pt", "Pt", "Pt", "Pt", "Pt", "Pt", "Pt", "Pt", "Pt", "Sn", "Sn", "Sn", "Sn", "Sn", "Pt", "Pt", "Pt", "Pt", "Pt", "Pt", "Pt", "Pt", "Pt", "Pt", "Pt", "Pt", "Pt", "Pt", "Pt", "Sn", "Sn", "Sn", "Sn", "Sn", "Pt", "Pt", "Pt", "Pt", "Pt", "Pt", "Pt", "Pt", "Pt", "Pt", "Pt", "Pt", "Pt", "Pt", "Pt", "Sn", "Sn", "Sn", "Sn", "Sn"], "positions_angstrom": [[5.68, 17.173, 11.924], [5.702, -0.01, 11.625], [5.719, 5.988, 11.793], [5.721, 11.809, 11.656], [2.938, 20.514, 11.796], [2.965, 2.719, 11.823], [2.83, 8.889, 11.668], [2.996, 14.263, 11.743], [5.522, 20.419, 11.886], [5.578, 2.54, 11.893], [5.382, 8.668, 11.827], [5.45, 14.371, 11.74], [3.224, 23.124, 11.728], [3.147, 6.193, 11.893], [3.125, 11.611, 11.756], [3.097, 16.82, 11.921], [1.713, 19.005, 10.148], [1.694, 1.673, 9.944], [1.588, 7.44, 9.981], [1.632, 13.218, 9.947], [1.295, 21.836, 9.97], [1.248, 4.549, 10.15], [1.201, 10.34, 10.021], [1.115, 16.192, 9.947], [2.899, -0.014, 9.776], [2.856, 5.814, 9.86], [2.848, 11.57, 9.738], [2.843, 17.268, 9.892], [0.052, 20.17, 9.821], [0.049, 2.875, 9.836], [-0.034, 8.686, 9.811], [-0.006, 14.483, 9.781], [4.539, 18.539, 9.741], [4.545, 1.276, 9.476], [4.494, 7.034, 9.491], [4.504, 12.791, 9.508], [4.19, 21.475, 9.524], [4.133, 4.16, 9.765], [4.071, 9.914, 9.498], [4.06, 15.668, 9.467], [2.909, 20.082, 7.725], [2.909, 2.738, 7.725], [2.909, 8.519, 7.725], [2.909, 14.3, 7.725], [5.721, 22.972, 7.725], [5.721, 5.629, 7.725], [5.721, 11.41, 7.725], [5.721, 17.191, 7.725], [2.471, 17.43, 7.725], [2.471, 0.087, 7.725], [2.471, 5.868, 7.725], [2.471, 11.649, 7.725], [0.405, 20.32, 7.725], [0.405, 2.977, 7.725], [0.405, 8.758, 7.725], [0.405, 14.539, 7.725], [4.238, 21.601, 6.043], [4.238, 4.258, 6.043], [4.238, 10.039, 6.043], [4.238, 15.82, 6.043], [4.392, 18.711, 6.042], [4.392, 1.368, 6.042], [4.392, 7.149, 6.042], [4.392, 12.93, 6.042], [0.056, 20.21, 5.801], [0.056, 2.867, 5.801], [0.056, 8.648, 5.801], [0.056, 14.429, 5.801], [2.821, 23.101, 5.801], [2.821, 5.758, 5.801], [2.821, 11.539, 5.801], [2.821, 17.32, 5.801], [1.328, 21.782, 5.5], [1.328, 4.439, 5.5], [1.328, 10.22, 5.5], [1.328, 16.001, 5.5], [1.549, 18.892, 5.503], [1.549, 1.549, 5.503], [1.549, 7.33, 5.503], [1.549, 13.111, 5.503], [5.176, 9.354, 13.943], [7.419, 4.346, 14.843], [4.478, 22.775, 14.686], [9.971, 18.587, 14.904], [7.492, 14.014, 14.856], [9.001, 11.38, 13.81], [6.178, 6.828, 14.733], [3.286, 25.279, 14.848], [8.372, 20.788, 14.858], [5.59, 16.048, 14.94], [8.066, 8.942, 14.86], [4.614, 4.613, 14.844], [7.276, 23.282, 14.697], [7.103, 18.369, 14.89], [4.533, 13.55, 14.957], [6.508, 11.496, 14.881], [8.801, 6.513, 14.028], [5.821, 25.452, 14.054], [5.768, 20.543, 13.978], [8.711, 16.368, 14.215], [7.343, 10.581, 17.31], [4.737, 6.195, 17.223], [7.467, 24.755, 17.184], [7.124, 20.033, 17.265], [4.228, 15.275, 17.305], [5.814, 12.871, 17.316], [9.028, 8.441, 17.36], [5.997, 3.826, 17.165], [2.93, 22.413, 17.088], [8.525, 17.629, 17.234], [4.195, 10.745, 16.148], [7.557, 6.13, 17.215], [4.631, 24.587, 17.188], [9.967, 20.08, 17.24], [7.11, 15.326, 17.265], [8.703, 12.954, 17.172], [5.858, 8.556, 16.678], [3.23, 3.876, 17.12], [5.9, 22.309, 16.919], [5.614, 17.692, 17.146], [4.341, 12.119, 19.626], [7.794, 7.494, 19.626], [5.492, 25.994, 19.626], [8.944, 21.369, 19.626], [6.643, 16.744, 19.626], [6.068, 9.807, 19.626], [9.52, 5.182, 19.626], [7.218, 23.681, 19.626], [4.917, 19.056, 19.626], [8.369, 14.432, 19.626], [7.218, 12.119, 19.626], [4.917, 7.494, 19.626], [8.369, 25.994, 19.626], [6.068, 21.369, 19.626], [9.52, 16.744, 19.626], [8.944, 9.807, 19.626], [6.643, 5.182, 19.626], [4.342, 23.681, 19.626], [7.794, 19.056, 19.626], [5.492, 14.432, 19.626], [4.725, 9.036, 21.941], [8.177, 4.411, 21.941], [5.876, 22.91, 21.941], [9.328, 18.286, 21.941], [7.026, 13.661, 21.941], [8.753, 11.348, 21.941], [6.451, 6.724, 21.941], [4.15, 25.223, 21.941], [7.602, 20.598, 21.941], [5.3, 15.973, 21.941], [7.602, 9.036, 21.941], [5.3, 4.411, 21.941], [8.753, 22.91, 21.941], [6.451, 18.286, 21.941], [4.15, 13.661, 21.941], [5.876, 11.348, 21.941], [9.328, 6.724, 21.941], [7.026, 25.223, 21.941], [4.725, 20.598, 21.941], [8.177, 15.973, 21.941]]}, "structure_relaxed_by_DFT": {"cell_angstrom": [[5.754, 0.0, 0.0], [0.0, 23.124, 0.0], [0.0, 0.0, 27.441]], "elements": ["Sr", "Sr", "Sr", "Sr", "Sr", "Sr", "Sr", "Sr", "O", "O", "O", "O", "O", "O", "O", "O", "O", "O", "O", "O", "O", "O", "O", "O", "Hf", "Hf", "Hf", "Hf", "Hf", "Hf", "Hf", "Hf", "O", "O", "O", "O", "O", "O", "O", "O", "Sr", "Sr", "Sr", "Sr", "Sr", "Sr", "Sr", "Sr", "O", "O", "O", "O", "O", "O", "O", "O", "O", "O", "O", "O", "O", "O", "O", "O", "Hf", "Hf", "Hf", "Hf", "Hf", "Hf", "Hf", "Hf", "O", "O", "O", "O", "O", "O", "O", "O", "Pt", "Pt", "Pt", "Pt", "Pt", "Pt", "Pt", "Pt", "Pt", "Pt", "Pt", "Pt", "Pt", "Pt", "Pt", "Sn", "Sn", "Sn", "Sn", "Sn", "Pt", "Pt", "Pt", "Pt", "Pt", "Pt", "Pt", "Pt", "Pt", "Pt", "Pt", "Pt", "Pt", "Pt", "Pt", "Sn", "Sn", "Sn", "Sn", "Sn", "Pt", "Pt", "Pt", "Pt", "Pt", "Pt", "Pt", "Pt", "Pt", "Pt", "Pt", "Pt", "Pt", "Pt", "Pt", "Sn", "Sn", "Sn", "Sn", "Sn", "Pt", "Pt", "Pt", "Pt", "Pt", "Pt", "Pt", "Pt", "Pt", "Pt", "Pt", "Pt", "Pt", "Pt", "Pt", "Sn", "Sn", "Sn", "Sn", "Sn"], "positions_angstrom": [[5.696, 17.182, 11.841], [5.716, 0.003, 11.568], [5.726, 6.013, 11.774], [5.711, 11.791, 11.629], [2.976, 20.503, 11.722], [2.986, 2.735, 11.753], [2.838, 8.902, 11.635], [2.985, 14.25, 11.698], [5.559, 20.496, 11.865], [5.584, 2.538, 11.891], [5.376, 8.694, 11.815], [5.437, 14.369, 11.727], [3.24, 23.13, 11.708], [3.159, 6.243, 11.889], [3.153, 11.614, 11.746], [3.101, 16.8, 11.916], [1.681, 18.968, 10.168], [1.676, 1.651, 9.936], [1.576, 7.429, 9.983], [1.61, 13.194, 9.942], [1.333, 21.816, 9.943], [1.286, 4.53, 10.175], [1.217, 10.33, 10.019], [1.148, 16.158, 9.934], [2.911, -0.008, 9.758], [2.86, 5.826, 9.846], [2.848, 11.567, 9.718], [2.846, 17.264, 9.862], [0.068, 20.185, 9.8], [0.061, 2.885, 9.818], [-0.031, 8.691, 9.795], [-0.006, 14.471, 9.767], [4.513, 18.57, 9.766], [4.535, 1.302, 9.48], [4.489, 7.049, 9.49], [4.483, 12.81, 9.498], [4.217, 21.494, 9.515], [4.161, 4.184, 9.771], [4.086, 9.928, 9.496], [4.086, 15.691, 9.459], [2.909, 20.082, 7.725], [2.909, 2.738, 7.725], [2.909, 8.519, 7.725], [2.909, 14.3, 7.725], [5.721, 22.972, 7.725], [5.721, 5.629, 7.725], [5.721, 11.41, 7.725], [5.721, 17.191, 7.725], [2.471, 17.43, 7.725], [2.471, 0.087, 7.725], [2.471, 5.868, 7.725], [2.471, 11.649, 7.725], [0.405, 20.32, 7.725], [0.405, 2.977, 7.725], [0.405, 8.758, 7.725], [0.405, 14.539, 7.725], [4.238, 21.601, 6.043], [4.238, 4.258, 6.043], [4.238, 10.039, 6.043], [4.238, 15.82, 6.043], [4.392, 18.711, 6.042], [4.392, 1.368, 6.042], [4.392, 7.149, 6.042], [4.392, 12.93, 6.042], [0.056, 20.21, 5.801], [0.056, 2.867, 5.801], [0.056, 8.648, 5.801], [0.056, 14.429, 5.801], [2.821, 23.101, 5.801], [2.821, 5.758, 5.801], [2.821, 11.539, 5.801], [2.821, 17.32, 5.801], [1.328, 21.782, 5.5], [1.328, 4.439, 5.5], [1.328, 10.22, 5.5], [1.328, 16.001, 5.5], [1.549, 18.892, 5.503], [1.549, 1.549, 5.503], [1.549, 7.33, 5.503], [1.549, 13.111, 5.503], [5.103, 9.359, 13.969], [7.418, 4.362, 14.739], [4.502, 22.838, 14.645], [10.048, 18.626, 14.726], [7.485, 14.058, 14.73], [8.994, 11.4, 13.81], [6.138, 6.87, 14.722], [3.269, 25.303, 14.764], [8.478, 20.815, 14.777], [5.626, 16.106, 14.811], [7.985, 8.962, 14.784], [4.586, 4.61, 14.733], [7.321, 23.245, 14.613], [7.168, 18.422, 14.753], [4.559, 13.609, 14.839], [6.462, 11.531, 14.821], [8.801, 6.557, 14.009], [5.844, 25.444, 14.018], [5.839, 20.628, 13.935], [8.733, 16.398, 14.109], [7.331, 10.612, 17.229], [4.655, 6.169, 17.131], [7.489, 24.708, 17.117], [7.261, 20.025, 17.156], [4.289, 15.291, 17.197], [5.819, 12.928, 17.214], [8.905, 8.412, 17.241], [5.965, 3.794, 17.066], [3.016, 22.366, 17.014], [8.66, 17.651, 17.094], [4.14, 10.73, 16.146], [7.49, 6.095, 17.129], [4.616, 24.571, 17.088], [10.081, 20.052, 17.152], [7.166, 15.384, 17.172], [8.68, 13.008, 17.035], [5.8, 8.554, 16.758], [3.196, 3.857, 17.053], [5.986, 22.336, 16.896], [5.707, 17.71, 17.002], [4.26, 12.075, 19.533], [7.712, 7.45, 19.533], [5.41, 25.95, 19.533], [8.863, 21.325, 19.533], [6.561, 16.7, 19.533], [5.986, 9.763, 19.533], [9.438, 5.138, 19.533], [7.137, 23.637, 19.533], [4.835, 19.012, 19.533], [8.287, 14.387, 19.533], [7.137, 12.075, 19.533], [4.835, 7.45, 19.533], [8.287, 25.95, 19.533], [5.986, 21.325, 19.533], [9.438, 16.7, 19.533], [8.863, 9.763, 19.533], [6.561, 5.138, 19.533], [4.26, 23.637, 19.533], [7.712, 19.012, 19.533], [5.411, 14.387, 19.533], [4.643, 8.992, 21.848], [8.095, 4.367, 21.848], [5.794, 22.866, 21.848], [9.246, 18.242, 21.848], [6.945, 13.617, 21.848], [8.671, 11.304, 21.848], [6.369, 6.679, 21.848], [4.068, 25.179, 21.848], [7.52, 20.554, 21.848], [5.219, 15.929, 21.848], [7.52, 8.992, 21.848], [5.219, 4.367, 21.848], [8.671, 22.866, 21.848], [6.369, 18.242, 21.848], [4.068, 13.617, 21.848], [5.794, 11.304, 21.848], [9.246, 6.679, 21.848], [6.945, 25.179, 21.848], [4.643, 20.554, 21.848], [8.096, 15.929, 21.848]]}, "notes_on_the_results": {"warnings": ["The first layer's atoms have moved sideways against one another by 0.8 Å in rms, so that layer has turned or rearranged under the rest of the film, and the results are for that structure. In PET-MAD this placing takes 0.99 J/m² to part, against a median of 0.90 for all 16."]}, "run_times": ["search of a film's placings with PET-MAD (160 atoms): 256 s on 16 vCPUs (AMD EPYC).", "r²SCAN+rVV10 relaxation of a slab, 5 runs (80 to 160 atoms): 123 to 1,248 s each on 16 vCPUs (AMD EPYC, Intel Xeon).", "r²SCAN+rVV10 levels of a slab (160 atoms): 155 s on 16 vCPUs (Intel Xeon)."]}